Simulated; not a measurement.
{"formula": "Ca5P2", "space_group": "C2/c", "property": "band gap", "method": {"name": "HSE06, without phonons or spin–orbit coupling", "program": "dft", "known_error": "In our tests HSE06 closed several narrow gaps, of up to 0.3 eV, and an optical one of 0.75 eV. A zero can also be false where the real crystal has a lower symmetry."}, "caution": "The crystal's structure or ground state is in some doubt; see the notes after the results.", "structure": {"cell": {"a": 15.923, "b": 6.588, "c": 7.604, "beta": 96.56}, "sites": [["Ca", "4e", 0, 0.0871, 0.25], ["Ca", "8f", 0.0909, 0.398, 0.9164], ["Ca", "8f", 0.2174, 0.0723, 0.3223], ["P", "8f", 0.1045, 0.1974, 0.583]], "relaxed_in": "r²SCAN+rVV10", "starting_structure": "a calculated one from the Alexandria database"}, "values": {"band_gap_eV": 0.0, "sizes_of_the_largest_moments_within_atomic_spheres_μB": {"Ca": 0.11}}, "ground_state": {"method": "r²SCAN+rVV10", "program": "dft", "energy_above_hull_meV_per_atom": 82, "band_gap_eV": 0.0, "magnetic_order": "ferromagnetic", "kind_of_order_is_decided_in_this_method": false}, "notes_on_the_results": {"notes": ["It isn't counted as a half-metal in HSE06: the minority spin has a gap of 0.38 eV, but the Fermi level lies at or beyond its upper edge.", "The remaining notes are on the crystal's structure and ground state.", "The magnetic order is undecided, since a rougher run with opposed spins, which are slight within the atomic spheres, ended near or below parallel spins and wasn't followed up. DFT often gives a metal weak moments that the real one lacks, so this one's may not be real."]}, "run_times": {"this_property": ["HSE06 single point with band energies (14 atoms, 48 k-points, bands at 10 k-points, spin-polarised): 72 s on 32 vCPUs (Intel Xeon)."]}}